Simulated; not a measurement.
{"formula": "LaScB12", "space_group": "P4/mmm", "property": "plasma frequency and Fermi velocity", "method": {"name": "r²SCAN", "program": "The DFT code and BoltzTraP2 26.3.1", "known_error": "In our tests on 28 metals, its plasma frequencies missed the measured ones by 13% in the median and were mostly too high, most of all in the magnets Fe and FeSn, at 1.7 and 2.6 times the measured."}, "notes": ["BoltzTraP2 interpolated the bands from 147 irreducible k-points. The sums over the Fermi surface are at 300 K, without spin–orbit coupling. The plasma frequency is Drude's, unscreened. All electrons are taken to have one mean free path λ, which isn't calculated. Correlations that make electrons heavier are left out."], "values": {"plasma_frequency_eV": 4.57, "rms_fermi_velocity_1e5_m_per_s": 7.44, "resistivity_times_mean_free_path_1e-16_ohm_m2": 18.2, "lowest_plasma_frequency_eV": 4.06, "highest_plasma_frequency_eV": 4.81, "resistivity_times_mean_free_path_along_best_axis_1e-16_ohm_m2": 16.2, "resistivity_times_mean_free_path_along_worst_axis_1e-16_ohm_m2": 23.9}, "structure": {"cell": {"a": 4.111, "c": 8.204}, "sites": [["La", "1a", 0, 0, 0], ["Sc", "1b", 0, 0, 0.5], ["B", "2h", 0.5, 0.5, 0.1016], ["B", "2h", 0.5, 0.5, 0.402], ["B", "8t", 0.1994, 0.5, 0.2539]], "relaxed_in": "r²SCAN", "starting_structure": "a calculated one from the Alexandria database"}, "ground_state": {"method": "r²SCAN", "program": "dft", "energy_above_hull_meV_per_atom": 79, "magnetic_order": "none"}, "notes_on_the_results": {"notes": ["The plasma frequency is 4.81 eV in the ab plane and 4.06 along c, with a root mean square of 4.57. On their own k-mesh, these sums have 0.14 states per eV and atom at the Fermi level.", "The resistivity times λ is 16.2 × 10⁻¹⁶ Ω m² in the ab plane and 23.9 along c, with a harmonic mean of 18.2."]}, "run_times": {"this_property": ["r²SCAN single point with band energies (14 atoms, 300 k-points, bands at 65 k-points): 9 s on 4 vCPUs (AMD EPYC).", "r²SCAN single point with band energies, 2 runs (14 atoms, 300 k-points): 10 s (bands at 147 k-points) and 12 s (bands at 320 k-points) on 16 vCPUs (Intel Xeon).", "BoltzTraP2, band interpolation and Boltzmann transport, 2 runs (14 atoms, 4 bands): 6 s (147 irreducible k-points) and 8 s (65 irreducible k-points) on 4 vCPUs (AMD EPYC).", "Together these used 7.4 vCPU-minutes."]}}